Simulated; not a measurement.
{"formula": "Ni6PdAl", "space_group": "P4/mmm", "property": "magnetocrystalline anisotropy and orbital moments", "method": {"name": "r²SCAN with spin–orbit coupling, in the projected form, by second variation, summed by tetrahedra, without the spins' canting", "program": "dft", "known_error": "On 20 ferromagnetic metals in our tests, given their measured structures and orders, it had the measured easy direction for 16 and the anisotropy constant within a factor of two for 10, but another order can reverse its sign. r²SCAN has no unique form for spins that can tilt. On 60 random magnets with small cells, in the DFT code but with smearing, older PAW data and coarser k-meshes, the spin–orbit part in its multicollinear form, which we trust less, differed from the projected form's by a median of 21%, and had the other sign for 6."}, "notes": ["The anisotropy is for 0 K, and includes the dipolar energy. We haven't tested the orbital moments against measurements.", "An element's sites are numbered as they come in the structure.", "The remaining notes are on the crystal's structure and ground state.", "r²SCAN can give a metal moments that are too large, or that the real one lacks, and can choose the wrong order."], "caution": "Some of these results are doubtful; see the notes after them.", "structure": {"cell": {"a": 3.574, "c": 7.112}, "sites": [["Ni", "1a", 0, 0, 0], ["Ni", "1b", 0, 0, 0.5], ["Ni", "4i", 0, 0.5, 0.2574], ["Pd", "1c", 0.5, 0.5, 0], ["Al", "1d", 0.5, 0.5, 0.5]], "relaxed_in": "r²SCAN", "starting_structure": "a calculated one from the Materials Project"}, "values": {"anisotropy_constant_MJ_per_m3": -0.035, "anisotropy_energy_meV_per_magnetic_atom": -0.0033, "easy_plane_at_right_angles_to": "c", "direction_is_clear_of_the_k_point_error": false, "spin_magnetisation_T": 0.44, "orbital_moments_μB": {"spins along c": {"Ni1": 0.057, "Ni2": 0.025, "Ni3": 0.041, "Pd": 0.027}, "spins along a": {"Ni1": 0.046, "Ni2": 0.035, "Ni3": 0.035, "Pd": 0.031}}}, "ground_state": {"method": "r²SCAN", "program": "dft", "energy_above_hull_meV_per_atom": 96, "magnetic_order": "ferromagnetic"}, "notes_on_the_results": {"notes": ["Spin–orbit coupling is added to the collinear state by second variation. In r²SCAN the spin moments within atomic spheres are Ni1 0.73, Ni2 0.57, Ni3 0.58, Pd 0.21, Al −0.04 μB.", "The spins come out lying in the plane at right angles to c. Along c they cost 0.0033 meV per magnetic atom more, so K = −0.035 MJ/m³, to within about 0.075 from the k-points and how they are summed. K is too near its error, so which direction is easier isn't settled.", "In meV per magnetic atom, the energy along a less that along c is made of −0.0001 from spin–orbit coupling in second variation with smearing, −0.0033 from removing the smearing and +0.0001 from the dipolar fields between the atoms (without a sample's shape). Half the change in each element's spin–orbit energy is Ni +0.0574, Pd −0.0567, Al −0.0001. That splits what two elements cause together equally between them, and would add up to the first part if second order were exact. The shares leave out what removing the smearing adds, so they are at best a rough guide to which element causes the anisotropy.", "Orbital moments are means over a site's atoms, projected on orthogonalised (Löwdin) atomic orbitals, in second variation, and positive where parallel to the atom's spin.", "The anisotropy field 2|K|/M would be 0.201 T, but no field, magnetic hardness or energy product is given as a value, since K's sign isn't settled.", "The elements' parts nearly cancel, so second variation may be far off a self-consistent result.", "The dipolar part is summed over the spin density of the run without spin–orbit coupling. It leaves out each atom's field on itself, taking an atom to be all the points that lie nearest to it.", "In its projected form, r²SCAN sees the spin density only along the direction that is being tested, so a tilt of the spins away from that direction has no exchange field. Symmetry lets the spins cant when they lie along some of these directions. The projected form leaves out the energy of that canting, which can exceed the whole anisotropy, and reverse its sign.", "By the DFT code's own check, second variation's spin–orbit part may be off even in sign, through terms of higher order in the coupling or too coarse a k-mesh.", "The finest k-mesh has 3,456 points. The directions' energies are summed on it by tetrahedra, which have no smearing but converge more slowly with the k-mesh. The density, the spin and orbital moments and the elements' shares have a Gaussian smearing of 0.1 eV. The PAW data and the cutoff, of 528 eV, are the defaults of the DFT code."]}, "run_times": {"this_property": ["r²SCAN single point (8 atoms, 432 k-points, spin-polarised): 18 s on 4 vCPUs (Intel Xeon).", "NumPy and SciPy, dipolar sum over the spin density: 4 s on 4 vCPUs (Intel Xeon).", "r²SCAN single point with force-theorem magnetic anisotropy, continued from the converged state (8 atoms, 432 k-points, 3,456-point k-mesh for the non-self-consistent bands, spin-polarised): 2.9 min on 4 vCPUs (Intel Xeon).", "Together these used 13 vCPU-minutes."]}}